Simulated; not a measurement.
{"formula": "Nb6VMo", "space_group": "I4/mmm", "property": "plasma frequency and Fermi velocity", "method": {"name": "r²SCAN", "program": "The DFT code and BoltzTraP2 26.3.1", "known_error": "In our tests on 28 metals, its plasma frequencies missed the measured ones by 13% in the median and were mostly too high, most of all in the magnets Fe and FeSn, at 1.7 and 2.6 times the measured."}, "notes": ["BoltzTraP2 interpolated the bands from 851 irreducible k-points. The sums over the Fermi surface are at 300 K, without spin–orbit coupling. The plasma frequency is Drude's, unscreened. All electrons are taken to have one mean free path λ, which isn't calculated. Correlations that make electrons heavier are left out.", "These are the figures of the magnetic order that is given, and can change much with that order.", "The remaining notes are on the crystal's structure and ground state.", "r²SCAN can give a metal moments that are too large, or that the real one lacks, and can choose the wrong order."], "caution": "The crystal's structure or ground state is in some doubt; see the notes after the results.", "values": {"plasma_frequency_eV": 6.39, "rms_fermi_velocity_1e5_m_per_s": 4.96, "resistivity_times_mean_free_path_1e-16_ohm_m2": 6.57, "lowest_plasma_frequency_eV": 5.65, "highest_plasma_frequency_eV": 6.73, "resistivity_times_mean_free_path_along_best_axis_1e-16_ohm_m2": 5.9, "resistivity_times_mean_free_path_along_worst_axis_1e-16_ohm_m2": 8.53, "spin_polarisation_of_current_percent": 16}, "structure": {"cell": {"a": 4.595, "c": 13.053}, "sites": [["Nb", "4e", 0, 0, 0.248], ["Nb", "8g", 0, 0.5, 0.1211], ["V", "2a", 0, 0, 0], ["Mo", "2b", 0, 0, 0.5]], "relaxed_in": "r²SCAN", "starting_structure": "a calculated one from the Alexandria database"}, "ground_state": {"method": "r²SCAN", "program": "dft", "energy_above_hull_meV_per_atom": 28, "magnetic_order": "ferromagnetic", "kind_of_order_is_decided_in_this_method": false}, "notes_on_the_results": {"notes": ["The plasma frequency is 6.73 eV in the ab plane and 5.65 along c, with a root mean square of 6.39.", "The resistivity times λ is 5.90 × 10⁻¹⁶ Ω m² in the ab plane and 8.53 along c, with a harmonic mean of 6.57.", "The mean plasma frequency is 4.86 eV for the majority spin and 4.15 eV for the minority spin, which add in squares. In these sums the two spins have 0.42 and 0.67 states per eV and atom, with root-mean-square velocities of 6.08 and 4.11 × 10⁵ m/s. With one relaxation time, the current's spin polarisation is 16%, in favour of the majority spin.", "The remaining notes are on the crystal's structure and ground state.", "The magnetic order is undecided, since the lowest states are too close to rank with confidence."]}, "run_times": {"this_property": ["r²SCAN single point with band energies, 8 runs (8 atoms, 800 k-points, spin-polarised): from 10 s (bands at 153 k-points) to 31 s (bands at 320 k-points) on 16 vCPUs, summing to 3.1 min.", "BoltzTraP2, band interpolation and Boltzmann transport, 4 runs (8 atoms): from 17 s (18 bands, 60 irreducible k-points) to 29 s (20 bands, 851 irreducible k-points) on 4 vCPUs (Intel Xeon), summing to 84 s.", "Together these used 55 vCPU-minutes."]}}